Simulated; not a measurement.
{"formula": "Sr2ZnBi2", "space_group": "Pbcm", "property": "relaxed structure and formation energy", "method": {"name": "r²SCAN+rVV10", "program": "our DFT code"}, "notes": ["A learned potential took the relaxation's first steps, and DFT finished it. No distortion of lower symmetry was looked for, except any that an order of spins or orbitals brings, so the crystal may be unstable against one.", "The values with spin–orbit coupling rest on a further run, with no atom moved. All the others leave it out. In our tests on six compounds, our DFT code and VASP differed by 0.01 eV per atom on average in the coupling's effect on the formation energy.", "The hull is built from a list of measured and predicted phases of these elements, in the same method. Most of those were relaxed by a learned potential and then loosely by DFT, which in a few left the potential's cell as it was.", "Without spin–orbit coupling, which lowers free atoms of Tl, Pb, Bi and Po, the cohesive energy is too high.", "A label such as Sr1 counts that element's sites, in the structure's order.", "The formation energy is relative to fcc Sr (ferromagnetic in r²SCAN+rVV10, unlike the real metal; the moments lower that metal by about 8 meV per Sr atom), hcp Zn and rhombohedral Bi.", "Its two gaps alone don't show whether spin–orbit coupling has inverted the bands.", "Without spin–orbit coupling, the gap in r²SCAN+rVV10 of a compound of Pb, Bi or Po can be far wider than the real one, as it is in PbTe and Bi₂Te₃.", "With spin–orbit coupling a gap in r²SCAN+rVV10 is usually too narrow, unless the bands are inverted, so it needn't be nearer the real one than the gap without."], "caution": "Some of these results are doubtful; see the notes after them.", "structure": {"cell": {"a": 9.45, "b": 8.188, "c": 8.634}, "sites": [["Sr", "4c", 0.1065, 0.25, 0], ["Sr", "4c", 0.6372, 0.25, 0], ["Zn", "4d", 0.3812, 0.0804, 0.25], ["Bi", "4d", 0.1304, 0.9282, 0.25], ["Bi", "4d", 0.3673, 0.4132, 0.25]], "relaxed_in": "r²SCAN+rVV10", "before_relaxation": {"source": "a calculated one from the Alexandria database", "space_group": "Pbcm", "cell": {"a": 9.587, "b": 8.309, "c": 8.738}, "sites": [["Sr", "4c", 0.1069, 0.25, 0], ["Sr", "4c", 0.6362, 0.25, 0], ["Zn", "4d", 0.382, 0.0803, 0.25], ["Bi", "4d", 0.1304, 0.9274, 0.25], ["Bi", "4d", 0.3645, 0.4142, 0.25]]}}, "values": {"formation_energy_eV_per_atom": -0.865, "energy_above_hull_meV_per_atom": 0, "cohesive_energy_eV_per_atom": 3.0, "band_gap_eV": 0.44, "gap_is_direct": false, "least_direct_gap_eV": 0.55, "density_g_per_cm3": 6.55, "volume_Å3_per_atom": 33.4, "magnetic_order": "none", "formation_energy_with_spin_orbit_eV_per_atom": -0.845, "band_gap_with_spin_orbit_eV": 0.07, "least_direct_gap_with_spin_orbit_eV": 0.19, "dimensions_of_bonding": 3, "is_polar": false, "nearest_neighbours_Å": {"Zn–Bi": 2.68, "Sr–Bi": 3.41}, "neighbours": {"Sr1": "6 Bi (2 at 3.41, 2 at 3.43 and 2 at 3.54 Å) and 2 Zn at 3.65 Å", "Sr2": "6 Bi (2 at 3.41, 2 at 3.50 and 2 at 3.60 Å) and 4 Zn (2 at 3.47 and 2 at 3.53 Å)", "Zn": "3 Bi (1 at 2.68, 1 at 2.73 and 1 at 2.74 Å) and 6 Sr (2 at 3.47, 2 at 3.53 and 2 at 3.65 Å)", "Bi1": "1 Zn at 2.68 Å and 6 Sr (4 at 3.41 and 2 at 3.43 Å)", "Bi2": "2 Zn at 2.73 and 2.74 Å (117° apart) and 6 Sr (2 at 3.50, 2 at 3.54 and 2 at 3.60 Å)"}, "lowest_mixture_of_other_formulas": [{"formula": "Sr11Bi10", "space_group": "I4/mmm", "share_of_atoms": 0.57, "formation_energy_eV_per_atom": -1.06, "structure_is_from": "the Materials Project"}, {"formula": "Sr4Zn51", "space_group": "R-3", "share_of_atoms": 0.216, "formation_energy_eV_per_atom": -0.218, "structure_is_from": "the Materials Project"}, {"formula": "Sr2Bi3", "space_group": "Pnna", "share_of_atoms": 0.214, "formation_energy_eV_per_atom": -0.855, "structure_is_from": "the Materials Project"}], "energy_above_that_mixture_meV_per_atom": -30}, "notes_on_the_results": {"notes": ["With a gap as narrow as this crystal's, r²SCAN+rVV10 can put the wrong valley lowest, as it does in Ge.", "Another structure of this formula, one built by analogy with a form of Ba₂ZnBi₂, in space group Ibam, lies 4 meV per atom above the crystal, which counts as a tie, and has nearly the same volume.", "No moments survive from a start with parallel spins.", "The band gap is indirect, from Γ to a point near k = (0, 0, 0.48). The least direct gap lies at Γ. Here k is in the reciprocal axes of the conventional cell."], "on_the_method": {"known_error": "On compounds with a large volume per atom in our tests, it missed measured formation enthalpies by 0.06 eV per atom and volumes by 1.7% on average. Its competing phases and elements may have used any of our builds. Put on one zero, their energies agreed within 0.13 meV per atom in nine of ten, but about one magnetic run in fifty ended in another state."}}, "run_times": {"relaxation_and_ground_state": ["The learned potential PET-MAD, first guess at the structure, which DFT may not use (20 atoms): 14 s on 4 vCPUs (AMD EPYC).", "Our DFT code, r²SCAN+rVV10 single point, 3 runs (20 atoms): from 10 s (72 k-points) to 11 s (64 k-points) on 16 vCPUs (AMD EPYC), summing to 32 s.", "Our DFT code, r²SCAN+rVV10 single point (20 atoms, 3×3×3 k-mesh): 22 s on 4 vCPUs (AMD EPYC).", "Our DFT code, r²SCAN+rVV10 relaxation (20 atoms, 36 k-points, 5 steps): 16 s on 16 vCPUs (AMD EPYC).", "Our DFT code, r²SCAN+rVV10 single point with band energies, 3 runs (20 atoms, 36 k-points): from 11 s (bands at 7 k-points) to 29 s (bands at 72 k-points) on 16 vCPUs (AMD EPYC), summing to 55 s.", "Our DFT code, r²SCAN+rVV10+SOC single point with band energies, 2 runs (20 atoms, 3×3×3 k-mesh): 28 s (bands at 13 k-points) and 33 s (with a search for the band edges over many further k-points) on 16 vCPUs (AMD EPYC).", "Together these used 46 vCPU-minutes."]}}